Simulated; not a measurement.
{"formula": "PtN2Se2", "space_group": "C2/m", "property": "phonon spectrum", "method": {"name": "harmonic phonons by finite displacements in r²SCAN+rVV10", "program": "The DFT code for the forces and phonopy 4.13 for the interpolation, with our own scripts for the force constants and sums", "known_error": "In our tests of r²SCAN on insulators without moments, the highest optical frequency at Γ, without any longitudinal shift, was typically 1.3% from the measured one (91 crystals) and the entropy at 298 K 1.2% (62), with nine in ten within about 6 and 4%, but one soft polar mode was 30% too low."}, "notes": ["The force constants are from frozen waves at 6 distinct wavevectors, on a superlattice that is at least 7 Å across.", "The LO–TO splitting is from Born charges and ε∞ found by perturbation theory with r²SCAN.", "The sums over the modes are given whether or not the crystal survives to each temperature, and leave out anharmonicity and thermal expansion.", "An instability between the calculated wavevectors could be missed, as could a weak one to a uniform strain.", "The Debye temperature is that of a Debye spectrum with the same mean frequency, and can lie far from the usual one, which rests on the sound waves.", "The dispersion's lines are in the reciprocal axes of the conventional cell, and run from Γ up to the wave that doubles the primitive cell. A point with * is interpolated, which is least sure for the lowest branches, and can make a real mode imaginary. At ζ = 0 the longitudinal modes have their shift for that direction. On a superlattice under 10 Å across, a low mode with * can be off by half or more, as one was in our test of HfVGe.", "Wavevectors q are in the reciprocal axes of the conventional cell.", "The values leave out spin–orbit coupling.", "The remaining notes are on the crystal's structure and ground state.", "The gap in r²SCAN+rVV10 is typically 20 to 30% too narrow, by our tests.", "With spin–orbit coupling a gap in r²SCAN+rVV10 is usually too narrow, so it needn't be nearer the real one than the gap without."], "caution": "Some of these results are doubtful; see the notes after them.", "structure": {"cell": {"a": 6.392, "b": 3.684, "c": 9.407, "beta": 97.41}, "sites": [["Pt", "2a", 0, 0, 0], ["N", "4i", 0.0497, 0, 0.4568], ["Se", "4i", 0.36, 0, 0.1417]], "relaxed_in": "r²SCAN+rVV10", "starting_structure": "a calculated one from the Alexandria database"}, "values": {"has_imaginary_modes": false, "highest_frequency_cm-1": 2398, "optical_frequencies_at_gamma_cm-1": [39, 45, 74, 80, 120, 180, 180, 210, 225, 225, 234, 2396], "frequencies_at_zone_boundary_cm-1": {"q = (0, 0, 1/2)": [10, 10, 19, 38, 44, 71, 80, 119, 180, 180, 211, 225, 225, 234, 2396], "q = (1/2, 1/2, 0)": [50, 60, 71, 85, 100, 104, 107, 167, 172, 175, 210, 211, 218, 228, 2396], "q = (1, 0, 1/2)": [51, 72, 77, 80, 86, 104, 107, 167, 172, 175, 210, 211, 218, 228, 2398], "q = (1/2, 1/2, 1/2)": [52, 55, 72, 88, 99, 103, 108, 167, 172, 175, 210, 211, 218, 228, 2396], "q = (1, 0, 0)": [52, 71, 77, 80, 87, 104, 107, 167, 172, 175, 210, 211, 218, 228, 2398]}, "dispersion_cm-1": {"(ζ, 0, 0)": {"ζ = 0": [0, 0, 0, 39, 45, 74, 80, 120, 180, 180, 210, 225, 231, 234, 2396], "ζ = 1/4*": [25, 35, 43, 47, 61, 74, 80, 119, 180, 184, 208, 224, 232, 233, 2396], "ζ = 1/2*": [48, 52, 56, 68, 74, 82, 112, 115, 178, 187, 204, 222, 228, 232, 2397], "ζ = 3/4*": [50, 68, 74, 77, 79, 95, 110, 150, 174, 183, 202, 219, 224, 227, 2397], "ζ = 1": [52, 71, 77, 80, 87, 104, 107, 167, 172, 175, 210, 211, 218, 228, 2398]}, "(0, ζ, 0)": {"ζ = 0": [0, 0, 0, 39, 45, 74, 80, 120, 180, 180, 210, 225, 231, 234, 2396], "ζ = 1/4*": [37, 47, 53, 68, 72, 87, 97, 117, 177, 186, 204, 225, 229, 233, 2396], "ζ = 1/2*": [46, 64, 68, 84, 98, 108, 126, 148, 178, 178, 202, 215, 223, 224, 2396], "ζ = 3/4*": [51, 68, 69, 90, 95, 104, 138, 158, 174, 177, 200, 214, 219, 223, 2397], "ζ = 1": [52, 71, 77, 80, 87, 104, 107, 167, 172, 175, 210, 211, 218, 228, 2398]}, "(0, 0, ζ)": {"ζ = 0": [0, 0, 0, 39, 45, 75, 80, 120, 180, 180, 210, 225, 225, 234, 2396], "ζ = 1/8*": [4, 4, 7, 39, 45, 74, 80, 120, 180, 180, 210, 225, 225, 234, 2396], "ζ = 1/4*": [7, 7, 13, 39, 45, 73, 80, 120, 180, 180, 211, 225, 225, 234, 2396], "ζ = 3/8*": [9, 9, 17, 38, 44, 72, 80, 119, 180, 180, 211, 225, 225, 234, 2396], "ζ = 1/2": [10, 10, 19, 38, 44, 71, 80, 119, 180, 180, 211, 225, 225, 234, 2396]}}, "density_of_states": {"bin_width_cm-1": 200, "percent_of_modes": [67, 26, 0, 0, 0, 0, 0, 0, 0, 0, 0, 7]}, "mean_frequency_cm-1": 287, "mean_frequency_by_element_cm-1": {"Pt": 151, "N": 463, "Se": 179}, "debye_temperature_of_the_mean_frequency_K": 550, "widest_gap_cm-1": 2162, "branch_groups": [{"branches": 10, "range_cm-1": [0, 188], "kinetic_energy_percent": {"N": 50, "Se": 32, "Pt": 18}}, {"branches": 4, "range_cm-1": [198, 234], "kinetic_energy_percent": {"Se": 69, "Pt": 31}}, {"branches": 1, "range_cm-1": [2396, 2398], "kinetic_energy_percent": {"N": 100}}], "zero_point_energy_meV_per_atom": 53.3, "vibrational_free_energy_meV_per_atom": {"50 K": 52, "100 K": 47, "200 K": 24, "298 K": -9, "600 K": -153, "1000 K": -399}, "vibrational_entropy_J_per_K_mol_atoms": {"50 K": 5.8, "100 K": 14.9, "200 K": 28.2, "298 K": 37.0, "600 K": 52.9, "1000 K": 64.9}, "isochoric_heat_capacity_J_per_K_mol_atoms": {"50 K": 9.4, "100 K": 16.7, "200 K": 21.2, "298 K": 22.3, "600 K": 23.2, "1000 K": 23.9}, "isochoric_specific_heat_at_298_K_J_per_g_K": 0.293, "mean_on_site_force_constant_N_per_m": {"Pt": 315, "N": 794, "Se": 160}, "rms_displacement_along_one_axis_at_298_K_Å": {"Pt": 0.077, "N": 0.316, "Se": 0.086}, "rms_displacement_along_one_axis_at_0_K_Å": {"Pt": 0.028, "N": 0.121, "Se": 0.038}, "rms_displacement_by_axis_at_298_K_Å": {"Pt": {"a": 0.067, "b": 0.067, "c": 0.095}, "N": {"a": 0.304, "b": 0.376, "c": 0.25}, "Se": {"a": 0.082, "b": 0.082, "c": 0.094}}}, "ground_state": {"method": "r²SCAN+rVV10", "program": "dft", "energy_above_hull_meV_per_atom": 23, "magnetic_order": "none"}, "notes_on_the_results": {"notes": ["The optical frequencies at Γ are without the shift of the longitudinal modes, which takes none above the highest.", "The zone's boundary is listed only where a wave doubles the cell. The softest mode there has 55% of its kinetic energy on Pt and 45% on Se, and moves the atoms mostly along a.", "The displacements are rough, since they rest on long waves that slide layers, chains or molecules past one another."]}, "run_times": {"this_property": ["r²SCAN+rVV10 single point, 13 runs (5 atoms, 240 k-points): 14 to 24 s each on 4 vCPUs (AMD EPYC), summing to 4.3 min.", "r²SCAN+rVV10 single point, 36 runs (10 atoms, 120 k-points): 9 to 14 s each on 16 vCPUs (AMD EPYC), summing to 6.9 min.", "r²SCAN DFPT permittivity and Born charges with their ground state (5 atoms, 144 k-points, further k-points of its own for the field's response): 17 s on 16 vCPUs (AMD EPYC).", "phonopy, phonon spectrum and thermal properties from given force constants (5 atoms): 2 s on 4 vCPUs (Intel Xeon).", "phonopy, phonon density of states from given force constants (5 atoms): 1 s on 4 vCPUs (Intel Xeon).", "phonopy, phonon dispersion from given force constants (5 atoms): 1 s on 4 vCPUs (Intel Xeon).", "Together these used 2.2 vCPU-hours."]}}